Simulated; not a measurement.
{"material": "amorphous Ta₈₇Te₁₃ oxide", "family": "optical oxide films and glasses", "design": {"base": "Ta", "second": "Te", "second_percent": 13, "third": null, "third_percent": 0, "fourth": null, "fourth_percent": 0}, "nominal_atomic_percent": {"O": 70.89, "Ta": 25.33, "Te": 3.78}, "method": "One cell of this glass, which learned potentials quenched from the melt and DFT then relaxed. One cell's values scatter about the glass's. Springs kept the hot anions from pairing. So fast a quench leaves more disorder than a real glass has, and the composition may really crystallise or unmix. VASP then calculated the cells in r²SCAN+rVV10 at one k-point, without spin. A cell counts as relaxed if no force is over 0.15 eV/Å. A learned potential proposes how the ions follow a strain or a field, and directions in which it slides are pinned. That can leave one cell's modulus a fifth too high. The moduli are Voigt's averages, an upper bound. Neighbours are counted within 1.32 times the cation's usual distance to its three nearest anions, and their means are over the cations. The mean bond length averages each kind of bond's median. The formation energy is from the elements' crystals and molecules, whose runs had their own cutoff and k-meshes, with no correction. The electrons' responses are plain r²SCAN's. The spectrum is of independent electrons on a finer mesh, with the empty bands raised by HSE06's shift. Tauc's line is fitted where α is 30,000 to 200,000 per cm, and no gap is given where it ends well below the cells' lowest transitions. The index is at 633 nm, from ε∞ in a finite field, with that spectrum's dispersion.", "check_against_measurements": {"summary": "Against measurements on dense films and bulk glasses of oxides and oxynitrides, this method's mean error, and its root-mean-square error in a change, were: density 1% low and 5% (45 cases); Young's modulus 18% low and 21% (29 cases); index 1% high and 3% (34 cases); dielectric constant κ 3% low and 37% (76 cases); Tauc gap 13% low and 23% (31 cases, and 1 with no value). Over amorphous materials of all sorts, they were 1% high and 2% for 50 bond lengths, and 1% high and 13% for 53 coordination numbers. No formation energy or thermal conductivity was compared.", "properties": {"density": {"bar": "met", "least_change_taken_as_resolved": "12%"}, "Young's modulus": {"bar": "missed, with an error in a change of 21% (23% among films), against a bar of 11% and 64% for predicting no change", "least_change_taken_as_resolved": "26%"}, "refractive index": {"bar": "missed, with an error in a change of 4.1% among films, against a bar of 3.5% and 19% for predicting no change", "least_change_taken_as_resolved": "7%"}, "dielectric constant κ": {"bar": "missed, with an error in a change of 37% (45% among films), against a bar of 15% and 90% for predicting no change", "least_change_taken_as_resolved": "57%"}, "Tauc gap": {"bar": "missed, with an error in a change of 23%, against a bar of 9% and 39% for predicting no change", "least_change_taken_as_resolved": "26%"}, "mean bond length": {"bar": "missed, with an error in a change of 2.7% among films, against a bar of 2% and 22% for predicting no change", "least_change_taken_as_resolved": "4%"}, "mean coordination number": {"bar": "missed, with an error in a change of 13% (15% among films), against a bar of 10% and 69% for predicting no change", "least_change_taken_as_resolved": "17%"}}}, "atoms_in_the_cell": {"O": 73, "Ta": 26, "Te": 4}, "density_g_per_cm3": 7.185, "youngs_modulus_gpa": 76.095, "mean_coordination": 5.367, "mean_bond_length_angstrom": 1.954, "formation_energy_ev_per_atom": -2.811, "static_dielectric_constant": 18.922, "refractive_index": 2.113, "tauc_gap_ev": 4.239, "bulk_modulus_gpa": 52.843, "shear_modulus_gpa": 30.196, "electronic_dielectric_constant": 4.268, "hse06_gap_between_levels_at_gamma_ev": 4.299, "failures": [], "structure_from_the_learned_potential": {"cubic_cell_side_angstrom": 11.407, "positions_angstrom": {"O": [[10.216, 3.859, 6.932], [0.369, 4.075, 0.43], [0.654, 9.633, 5.077], [2.334, 8.465, 0.414], [2.01, 2.232, 1.34], [3.275, 5.911, 5.992], [0.564, 4.889, 4.778], [10.21, 0.609, 9.233], [5.844, 11.406, 2.947], [3.367, 10.164, 9.683], [9.051, 4.447, 0.415], [2.813, 0.558, 7.023], [8.549, 6.394, 9.302], [7.371, 9.114, 1.813], [0.383, 2.953, 9.113], [4.712, 8.838, 1.756], [3.389, 11.011, 1.097], [10.704, 9.383, 10.712], [7.46, 7.769, 7.083], [1.112, 0.331, 3.029], [4.717, 9.202, 4.479], [6.064, 5.739, 10.43], [4.329, 7.602, 10.561], [3.66, 8.642, 6.903], [10.944, 6.352, 10.608], [5.935, 2.527, 7.844], [10.797, 1.182, 6.556], [9.917, 6.132, 5.801], [1.212, 4.757, 7.307], [5.394, 4.237, 5.484], [10.034, 11.247, 4.292], [2.27, 5.445, 9.994], [0.644, 6.468, 1.86], [10.494, 8.22, 8.381], [10.3, 1.929, 0.153], [4.556, 4.029, 0.408], [5.117, 10.961, 7.532], [5.322, 5.787, 2.753], [6.094, 3.602, 3.131], [8.517, 11.296, 11.204], [4.232, 4.626, 9.02], [5.647, 1.443, 5.606], [8.942, 3.107, 9.368], [8.083, 4.461, 4.833], [3.307, 0.422, 4.238], [2.938, 7.342, 3.774], [5.741, 10.095, 10.851], [0.864, 0.485, 11.005], [4.293, 2.18, 2.609], [10.135, 2.693, 4.444], [6.452, 5.407, 7.762], [7.353, 9.004, 4.361], [5.689, 6.805, 5.204], [7.752, 6.54, 3.334], [1.291, 9.055, 2.592], [8.139, 8.783, 10.117], [3.338, 5.994, 1.21], [7.537, 10.291, 7.982], [9.729, 9.314, 6.21], [8.447, 1.753, 7.065], [1.397, 9.878, 7.743], [3.261, 3.517, 7.11], [10.079, 8.621, 3.333], [10.522, 10.775, 1.586], [7.649, 11.263, 5.772], [2.583, 2.655, 10.118], [1.855, 2.516, 5.205], [9.346, 7.205, 0.889], [0.733, 7.161, 6.645], [10.043, 5.146, 2.807], [2.991, 4.396, 3.616], [7.805, 1.697, 3.921], [6.904, 0.843, 9.272]], "Ta": [[5.176, 4.068, 7.342], [3.992, 7.564, 5.326], [9.82, 7.793, 10.038], [0.998, 2.37, 11.139], [3.968, 9.327, 11.367], [2.838, 0.827, 2.332], [10.203, 2.124, 8.126], [4.192, 5.668, 10.77], [7.311, 10.527, 9.992], [0.158, 8.891, 6.766], [5.967, 1.713, 3.85], [3.354, 10.285, 7.838], [6.662, 0.732, 7.344], [8.613, 7.91, 2.461], [4.34, 4.261, 2.264], [6.502, 5.318, 4.241], [2.275, 4.015, 8.801], [9.253, 1.189, 5.233], [2.186, 7.442, 2.005], [9.993, 4.573, 4.567], [5.892, 9.56, 3.074], [10.486, 11.172, 11.145], [2.216, 4.395, 5.378], [7.922, 9.313, 6.206], [11.328, 10.137, 3.229], [10.658, 5.488, 0.905]], "Te": [[8.599, 2.754, 11.164], [10.829, 5.661, 7.412], [6.78, 6.91, 8.909], [1.773, 0.656, 5.409]]}}, "structure_relaxed_by_dft": {"cubic_cell_side_angstrom": 11.384, "positions_angstrom": {"O": [[10.237, 3.855, 6.88], [0.349, 4.065, 0.448], [0.64, 9.583, 5.074], [2.293, 8.432, 0.392], [2.022, 2.282, 1.323], [3.372, 5.839, 6.077], [0.6, 4.904, 4.762], [10.181, 0.609, 9.213], [5.804, 0.006, 2.953], [3.304, 10.139, 9.692], [9.008, 4.458, 0.392], [2.834, 0.572, 7.004], [8.522, 6.375, 9.272], [7.283, 9.079, 1.759], [0.377, 2.942, 9.101], [4.605, 8.804, 1.808], [3.369, 11.002, 1.081], [10.665, 9.367, 10.676], [7.444, 7.744, 7.051], [1.112, 0.344, 3.044], [4.752, 9.166, 4.533], [6.07, 5.705, 10.371], [4.332, 7.597, 10.574], [3.648, 8.617, 6.927], [10.932, 6.334, 10.581], [5.898, 2.519, 7.851], [10.763, 1.175, 6.529], [9.922, 6.127, 5.822], [1.217, 4.745, 7.294], [5.418, 4.14, 5.425], [10.0, 11.225, 4.264], [2.264, 5.402, 10.026], [0.643, 6.491, 1.843], [10.459, 8.192, 8.36], [10.249, 1.946, 0.133], [4.553, 4.018, 0.359], [5.102, 10.938, 7.604], [5.351, 5.779, 2.695], [6.102, 3.597, 3.075], [8.483, 11.246, 11.205], [4.195, 4.734, 8.917], [5.634, 1.401, 5.633], [8.94, 3.143, 9.336], [8.096, 4.463, 4.825], [3.331, 0.517, 4.234], [2.942, 7.29, 3.816], [5.694, 10.095, 10.855], [0.857, 0.493, 11.011], [4.294, 2.19, 2.573], [10.124, 2.683, 4.41], [6.485, 5.376, 7.711], [7.386, 8.983, 4.288], [5.691, 6.753, 5.178], [7.756, 6.51, 3.293], [1.355, 9.063, 2.617], [8.091, 8.751, 10.111], [3.329, 5.959, 1.221], [7.526, 10.265, 7.962], [9.706, 9.297, 6.187], [8.421, 1.771, 7.031], [1.365, 9.897, 7.724], [3.263, 3.451, 7.097], [10.068, 8.6, 3.29], [10.519, 10.746, 1.592], [7.628, 11.236, 5.763], [2.588, 2.622, 10.07], [1.79, 2.521, 5.218], [9.311, 7.205, 0.861], [0.772, 7.129, 6.663], [10.039, 5.138, 2.804], [3.048, 4.379, 3.653], [7.752, 1.698, 3.913], [6.946, 0.863, 9.268]], "Ta": [[5.169, 4.066, 7.292], [3.991, 7.525, 5.352], [9.78, 7.764, 10.037], [0.98, 2.381, 11.091], [3.933, 9.334, 11.366], [2.807, 0.858, 2.307], [10.171, 2.114, 8.1], [4.18, 5.673, 10.739], [7.273, 10.497, 9.977], [0.146, 8.853, 6.776], [5.909, 1.724, 3.863], [3.322, 10.264, 7.846], [6.636, 0.729, 7.335], [8.563, 7.916, 2.441], [4.335, 4.258, 2.22], [6.506, 5.281, 4.199], [2.289, 4.004, 8.78], [9.216, 1.195, 5.205], [2.202, 7.445, 2.007], [10.012, 4.564, 4.574], [5.86, 9.538, 3.068], [10.45, 11.152, 11.144], [2.245, 4.379, 5.391], [7.901, 9.288, 6.176], [11.314, 10.096, 3.256], [10.628, 5.487, 0.912]], "Te": [[8.559, 2.776, 11.115], [10.827, 5.642, 7.419], [6.755, 6.866, 8.874], [1.798, 0.668, 5.404]]}}, "run_times": ["melt and quench on the learned potential PET-MAD-S 1.6 (with VASP's single points, to correct its pressure), 6 runs (100 to 103 atoms): 7,101 to 8,762 s each on 4 vCPUs (AMD EPYC).", "r²SCAN+rVV10 relaxation in VASP, 6 runs (100 to 103 atoms): 614 to 2,279 s each on 16 vCPUs (AMD EPYC).", "r²SCAN response to a field in VASP, 4 runs (103 atoms): 1,470 to 2,846 s each on 16 vCPUs (AMD EPYC, Intel Xeon).", "r²SCAN response to a field in VASP (again, by damped steps, as the Born charges had missed their sum rule), 2 runs (103 atoms): 2,002 to 4,770 s each on 16 vCPUs (AMD EPYC, Intel Xeon).", "r²SCAN+rVV10 force constants in VASP, 4 runs (103 atoms): 467 to 2,067 s each on 16 vCPUs (AMD EPYC, Intel Xeon).", "r²SCAN+rVV10 elastic constants in VASP, 6 runs (100 to 103 atoms): 840 to 1,415 s each on 16 vCPUs (AMD EPYC, Intel Xeon).", "HSE06 levels in VASP, 4 runs (103 atoms): 321 to 440 s each on 16 vCPUs (AMD EPYC, Intel Xeon).", "r²SCAN optical spectrum in VASP, 4 runs (103 atoms): 964 to 1,613 s each on 16 vCPUs (AMD EPYC)."]}